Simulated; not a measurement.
{"material": "amorphous SiO₂/largely crystalline HfO₂ with an oxide layer of 75% Na and 25% Ta", "family": "dipole layers between amorphous silica and largely crystalline hafnia", "design": {"dopant": "Na", "codopant": "Ta", "share": 25}, "added_cations_1e14_per_cm2": {"Na": 5.44, "Ta": 1.81}, "method": "Learned potentials made this structure. NEP89 quenched the two films, and PET-MAD relaxed them, and then, with every mass set to 25 u, melted the middle of the stack at 5000 K, held it at 3200 K for 4.5 ps, cooled it to 1400 K in 9 ps and then to 100 K, and relaxed it. r²SCAN at 500 eV (PAW, Γ point, dipole correction) then relaxed it for up to 12 steps, towards 0.12 eV/Å. Atoms tagged 0 stayed where the potentials put them, and those tagged 2 moved as one body. The undoped stacks' and crystalline oxides' values were calculated beforehand in the DFT code, with the same PAW files. A threshold shift is the vacuum step of a blank, which is the same stack with a layer of HfO₂, less this stack's.", "check_against_measurements": "This method missed its check: for six elements, differences between mean shifts were 0.32 V off, where 0.25 was allowed and predicting no change gives 0.44. That supports a large change's direction, and not its size. The other quantities are unchecked. No measured shift was compared for Na.", "limits": "There is no silicon channel, gate metal or fixed charge, and the layer was put at the interface by hand. The potentials have no explicit long-range electrostatics. PET-MAD's energies favour large dipoles more than r²SCAN's do, so it probably exaggerates differences between layers. The slab's free faces can set its gap. The melt's height is fixed by an assumed volume for each oxide, which the added thickness mostly repeats.", "note": "This is one small glass. Its step scatters from glass to glass by 0.6 to 1.2 V, depending on the layer, so only the mean of many is a prediction. A state's shares are as the DFT code divides it among the atoms, and another division would give other shares.", "zero_of_the_shifts": "The blank only adds HfO₂ to HfO₂, which should shift nothing, yet its vacuum step lies 0.26 ± 0.05 V from that of the stack with no layer, for an unknown cause. So the zero of these shifts is unsure by about that much, and those from the blank were mostly more negative than the measured ones.", "threshold_shift_of_all_cells_V": {"mean": -1.334, "standard_error": 0.088, "cells": 127, "mean_from_the_stack_with_no_layer": -1.066}, "r2SCAN": {"vacuum_step_hafnia_less_silica_eV": -0.277, "slab_gap_eV": 3.481, "highest_filled_state_shares": {"Si": 0.06, "O": 0.93, "Hf": 0.0, "Ta": 0.0, "Na": 0.0}, "lowest_empty_state_shares": {"Si": 0.23, "O": 0.63, "Hf": 0.01, "Ta": 0.02, "Na": 0.11}, "threshold_shift_V": -1.203, "largest_force_left_eV_per_angstrom": 0.553, "dopants": {"Na": {"effective_coordination_number": 3.82, "oxygen_bond_angstrom": 2.344, "share_of_its_oxygens_on_Si": 0.74, "share_of_its_oxygens_on_Hf": 0.16}, "Ta": {"effective_coordination_number": 4.78, "oxygen_bond_angstrom": 1.939, "share_of_its_oxygens_on_Si": 0.22, "share_of_its_oxygens_on_Hf": 0.56}}, "Si_O_Si_bridges": 44, "oxygens_on_one_Si": 8, "O_O_bonds": 0}, "structure_from_the_learned_potentials": {"cell_angstrom": [10.5, 10.5, 28.0], "elements": "Si O Si O O O O O O Si O O Si O O O Si O O O Si O O O Si O O O O O Si O Si Si Si Si Si Si O O O O O Si Si O O O Si O O Si O Si Si O O Si O Si O O O O Si O O O O O Si O O Hf O O O O O O O O Hf Hf O Hf O O Hf O O O O O O O O O Hf Hf Hf Hf Hf Hf Hf O Hf O O O O O Hf Hf Hf Hf O O O Hf O O O Hf O O O Hf O O O O O Hf Hf O O O O Hf O Hf O O Ta O O Na Na Na Na Ta O Na O O O O O Na", "tags": "0010100110000100011111110000010100001110001101101101011001100100011011102112212211121121212121122212121112211112112122112222112222121221121212211111111111111111", "positions_angstrom": [[4.132, 8.754, 5.72], [2.688, 8.373, 5.018], [0.749, 1.17, 13.916], [7.721, 10.191, 6.081], [7.086, 6.806, 12.141], [3.812, 10.216, 6.328], [1.936, 1.716, 5.838], [4.383, 3.614, 10.28], [3.574, 10.28, 13.841], [5.612, 3.394, 6.432], [0.353, 2.418, 7.928], [10.269, 0.332, 6.434], [8.254, 7.881, 8.255], [9.292, 2.807, 10.122], [8.756, 3.938, 7.69], [3.432, 5.638, 8.138], [9.342, 2.672, 8.522], [3.959, 3.625, 13.018], [2.508, 9.671, 11.501], [6.725, 2.254, 10.186], [3.181, 8.206, 11.346], [6.848, 4.944, 10.026], [5.477, 8.636, 15.663], [1.256, 6.283, 9.552], [0.407, 1.832, 6.39], [3.043, 1.366, 8.108], [9.001, 9.326, 8.238], [4.945, 4.82, 6.009], [0.233, 7.231, 5.34], [1.855, 1.42, 12.74], [9.237, 6.753, 5.778], [3.272, 7.957, 9.706], [8.638, 3.799, 6.064], [2.546, 6.866, 8.763], [3.883, 5.871, 6.583], [1.753, 7.31, 5.866], [9.102, 10.084, 12.533], [8.335, 1.81, 13.937], [4.351, 1.023, 11.614], [9.83, 2.774, 5.563], [2.514, 5.866, 5.688], [5.71, 3.415, 8.036], [9.97, 6.217, 11.5], [1.1, 6.021, 11.16], [7.04, 8.724, 5.862], [7.442, 2.187, 15.17], [9.931, 2.132, 13.947], [8.46, 1.379, 8.044], [5.975, 3.737, 9.66], [2.055, 4.684, 11.355], [4.424, 7.41, 6.608], [8.514, 7.14, 11.37], [5.634, 8.903, 5.058], [5.452, 6.763, 12.441], [8.118, 2.053, 11.019], [9.16, 6.843, 7.401], [8.917, 5.226, 5.35], [3.743, 4.343, 11.664], [8.202, 7.456, 9.806], [3.354, 1.25, 6.539], [6.888, 8.104, 7.384], [9.002, 8.53, 12.117], [7.098, 3.296, 5.767], [4.581, 2.198, 6.028], [8.854, 0.055, 7.194], [1.967, 7.219, 11.926], [8.086, 0.19, 13.648], [1.863, 7.658, 7.485], [7.82, 2.564, 12.543], [4.659, 8.168, 12.002], [3.151, 0.451, 12.408], [8.114, 7.74, 5.115], [9.153, 1.578, 22.928], [6.538, 1.764, 16.979], [0.043, 5.087, 18.999], [6.344, 1.575, 22.978], [9.154, 5.08, 22.925], [8.013, 8.604, 19.256], [1.414, 3.326, 21.166], [3.91, 8.576, 22.929], [0.427, 10.237, 17.331], [2.906, 6.945, 17.487], [1.487, 8.558, 17.747], [10.448, 10.324, 22.554], [8.111, 1.544, 19.316], [4.168, 3.31, 18.809], [3.904, 1.582, 22.924], [8.046, 5.123, 19.339], [7.782, 1.577, 21.455], [0.321, 3.373, 17.195], [3.945, 6.826, 20.969], [2.787, 1.486, 19.228], [9.16, 8.578, 22.928], [2.791, 3.26, 17.338], [3.035, 10.271, 17.181], [3.901, 5.08, 22.929], [6.343, 5.076, 22.979], [3.939, 3.333, 20.969], [6.782, 5.036, 17.737], [5.198, 6.827, 22.554], [6.833, 8.675, 17.486], [2.533, 5.078, 21.453], [9.406, 3.274, 18.823], [9.417, 6.821, 18.802], [4.24, 6.786, 18.934], [6.664, 3.327, 21.165], [10.451, 6.827, 22.55], [0.393, 6.864, 17.225], [8.053, 10.27, 17.221], [5.31, 6.411, 17.008], [0.079, 1.587, 18.956], [9.19, 3.326, 20.971], [1.542, 5.05, 17.552], [1.436, 1.619, 17.427], [7.781, 5.077, 21.454], [4.237, 10.422, 18.908], [9.193, 10.325, 20.97], [1.095, 5.077, 22.976], [5.469, 3.519, 17.12], [9.354, 10.372, 18.803], [1.094, 1.576, 22.982], [6.35, 8.578, 22.98], [6.668, 10.326, 21.162], [5.194, 3.327, 22.552], [4.97, 1.33, 15.491], [5.066, 6.504, 14.004], [6.669, 6.828, 21.168], [5.201, 10.325, 22.553], [1.418, 10.327, 21.166], [3.944, 10.324, 20.971], [0.036, 8.533, 19.141], [9.194, 6.828, 20.968], [5.359, 5.061, 19.188], [2.537, 8.578, 21.454], [2.53, 1.577, 21.455], [5.337, 1.678, 18.911], [2.767, 5.064, 19.249], [1.42, 6.829, 21.16], [7.953, 3.383, 17.433], [10.444, 3.326, 22.555], [2.887, 8.322, 15.373], [7.786, 8.577, 21.456], [1.101, 8.575, 22.977], [2.794, 8.676, 19.338], [4.252, 10.082, 15.625], [0.065, 10.225, 13.316], [8.79, 0.536, 11.214], [1.216, 8.344, 13.857], [3.477, 3.228, 15.118], [5.526, 2.099, 13.216], [1.956, 10.062, 8.962], [3.984, 6.784, 15.598], [5.34, 8.488, 18.888], [2.391, 3.309, 9.089], [2.759, 5.406, 15.562], [7.9, 6.821, 17.338], [1.471, 1.284, 15.343], [4.525, 5.778, 11.552], [5.575, 10.385, 17.327], [4.82, 1.154, 9.537]]}, "structure_after_r2SCAN": {"cell_angstrom": [10.5, 10.5, 28.0], "elements": "Si O Si O O O O O O Si O O Si O O O Si O O O Si O O O Si O O O O O Si O Si Si Si Si Si Si O O O O O Si Si O O O Si O O Si O Si Si O O Si O Si O O O O Si O O O O O Si O O Hf O O O O O O O O Hf Hf O Hf O O Hf O O O O O O O O O Hf Hf Hf Hf Hf Hf Hf O Hf O O O O O Hf Hf Hf Hf O O O Hf O O O Hf O O O Hf O O O O O Hf Hf O O O O Hf O Hf O O Ta O O Na Na Na Na Ta O Na O O O O O Na", "tags": "0010100110000100011111110000010100001110001101101101011001100100011011102112212211121121212121122212121112211112112122112222112222121221121212211111111111111111", "positions_angstrom": [[4.132, 8.754, 5.72], [2.688, 8.373, 5.018], [0.71, 1.256, 13.741], [7.721, 10.191, 6.081], [7.05, 6.899, 12.083], [3.812, 10.216, 6.328], [1.936, 1.716, 5.838], [4.402, 3.803, 10.209], [3.64, 10.622, 13.366], [5.612, 3.394, 6.432], [0.353, 2.418, 7.928], [10.269, 0.332, 6.434], [8.254, 7.881, 8.255], [9.273, 2.811, 10.119], [8.756, 3.938, 7.69], [3.432, 5.638, 8.138], [9.342, 2.672, 8.522], [4.027, 3.745, 12.884], [2.366, 9.724, 11.303], [6.669, 2.255, 10.192], [3.119, 8.292, 11.29], [6.939, 4.918, 10.018], [5.241, 9.058, 15.398], [1.225, 6.36, 9.553], [0.407, 1.832, 6.39], [3.043, 1.366, 8.108], [9.001, 9.326, 8.238], [4.945, 4.82, 6.009], [0.233, 7.231, 5.34], [1.601, 1.534, 12.4], [9.237, 6.753, 5.778], [3.278, 7.975, 9.67], [8.638, 3.799, 6.064], [2.546, 6.866, 8.763], [3.883, 5.871, 6.583], [1.753, 7.31, 5.866], [9.071, 10.128, 12.509], [8.276, 1.85, 13.912], [3.88, 1.293, 11.01], [9.83, 2.774, 5.563], [2.514, 5.866, 5.688], [5.71, 3.415, 8.036], [9.958, 6.262, 11.519], [1.09, 6.089, 11.15], [7.04, 8.724, 5.862], [7.419, 2.28, 15.14], [9.876, 2.171, 13.901], [8.46, 1.379, 8.044], [5.976, 3.776, 9.644], [2.054, 4.765, 11.335], [4.424, 7.41, 6.608], [8.51, 7.183, 11.359], [5.634, 8.903, 5.058], [5.418, 6.944, 12.332], [8.08, 2.076, 10.999], [9.16, 6.843, 7.401], [8.917, 5.226, 5.35], [3.762, 4.506, 11.569], [8.208, 7.48, 9.801], [3.354, 1.25, 6.539], [6.888, 8.104, 7.384], [8.991, 8.562, 12.124], [7.098, 3.296, 5.767], [4.581, 2.198, 6.028], [8.854, 0.055, 7.194], [1.942, 7.295, 11.919], [8.042, 0.229, 13.613], [1.863, 7.658, 7.485], [7.769, 2.588, 12.509], [4.624, 8.354, 11.902], [2.922, 0.628, 12.02], [8.114, 7.74, 5.115], [9.041, 2.019, 22.561], [6.698, 2.129, 17.048], [-0.015, 5.556, 18.607], [6.232, 2.016, 22.612], [9.042, 5.521, 22.559], [7.919, 9.019, 18.909], [1.302, 3.768, 20.8], [3.798, 9.017, 22.562], [0.356, 10.688, 16.998], [2.835, 7.414, 17.152], [1.421, 9.001, 17.376], [10.336, 10.766, 22.188], [7.939, 1.988, 18.79], [4.119, 3.741, 18.483], [3.792, 2.024, 22.557], [7.974, 5.59, 18.986], [7.67, 2.018, 21.088], [0.309, 3.794, 16.839], [3.833, 7.267, 20.603], [2.681, 1.922, 18.864], [9.048, 9.019, 22.562], [2.766, 3.702, 16.984], [2.959, 10.663, 16.9], [3.789, 5.521, 22.563], [6.231, 5.517, 22.613], [3.827, 3.774, 20.602], [6.716, 5.479, 17.393], [5.086, 7.268, 22.188], [6.726, 9.097, 17.129], [2.421, 5.519, 21.086], [9.399, 3.78, 18.446], [9.323, 7.27, 18.421], [4.173, 7.189, 18.603], [6.552, 3.768, 20.799], [10.339, 7.268, 22.184], [0.318, 7.316, 16.812], [8.038, 10.606, 16.881], [5.197, 6.812, 16.7], [-0.032, 2.029, 18.615], [9.078, 3.767, 20.605], [1.5, 5.48, 17.155], [1.404, 2.042, 17.129], [7.669, 5.518, 21.088], [4.174, 10.814, 18.57], [9.081, 10.766, 20.604], [0.983, 5.518, 22.61], [5.5, 3.855, 16.894], [9.318, 10.757, 18.436], [0.982, 2.017, 22.616], [6.238, 9.019, 22.614], [6.556, 10.767, 20.796], [5.082, 3.768, 22.186], [4.783, 1.722, 15.132], [5.037, 6.726, 13.887], [6.557, 7.269, 20.802], [5.089, 10.766, 22.186], [1.306, 10.768, 20.8], [3.832, 10.765, 20.605], [-0.046, 8.959, 18.768], [9.082, 7.269, 20.602], [5.301, 5.492, 18.875], [2.425, 9.019, 21.088], [2.418, 2.018, 21.089], [5.237, 2.081, 18.719], [2.698, 5.507, 18.872], [1.308, 7.27, 20.794], [8.006, 3.939, 17.047], [10.332, 3.767, 22.188], [2.668, 8.747, 15.013], [7.674, 9.018, 21.089], [0.989, 9.016, 22.611], [2.695, 9.111, 18.992], [4.059, 10.582, 15.246], [0.038, 10.265, 13.272], [8.729, 0.549, 11.18], [0.748, 8.079, 13.929], [3.837, 3.798, 15.008], [5.341, 2.033, 12.791], [2.061, 10.036, 8.922], [3.84, 7.278, 15.319], [5.253, 8.908, 18.552], [2.371, 2.804, 9.625], [2.595, 5.876, 15.228], [7.814, 7.263, 16.957], [1.626, 1.455, 15.04], [4.475, 5.973, 11.45], [5.553, 10.848, 17.04], [5.003, 1.072, 9.215]]}, "run_times": ["melt and quench of 2 cells with the learned potential PET-MAD, 64 runs (160 atoms): 1,994 to 6,026 s each on 4 vCPUs (AMD EPYC, Intel Xeon).", "r²SCAN relaxation, 127 runs (160 atoms): 106 to 1,113 s each on 16 vCPUs (AMD EPYC, Intel Xeon).", "HSE06 single point, 4 runs (160 atoms): 590 to 739 s each on 16 vCPUs (AMD EPYC, Intel Xeon)."]}